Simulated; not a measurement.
{"formula": "Zr3Zn3N", "space_group": "Fd-3m", "property": "core-level binding energy in X-ray photoemission", "of": {"line": "Zr 3d5/2"}, "method": {"name": "HSE06 without the valence electrons' spin–orbit coupling, with a core electron lifted to the Fermi level on one atom in a supercell of 28 atoms, and the valence electrons relaxed (ΔSCF)", "program": "dft", "known_error": "In our tests without moments, this calculation in HSE06 put 15 measured lines of elements past Ti too low by 0.4 to 2.8 eV, so only differences between one element's crystals should be set against measurements."}, "notes": ["The energies are the calculation's own, with no measured line to set their scale. In the supercell, the DFT code's search for a lower state of the electrons was off. Satellites, vibrations and surfaces are left out."], "values": {"binding_energy_from_the_fermi_level_eV": 177.9, "counted_from": "the Fermi level"}, "structure": {"origin_choice": 2, "cell": {"a": 12.082}, "sites": [["Zr", "48f", 0.4376, 0.125, 0.125], ["Zn", "16c", 0, 0, 0], ["Zn", "32e", 0.2051, 0.2051, 0.2051], ["N", "16d", 0.5, 0.5, 0.5]], "relaxed_in": "r²SCAN", "starting_structure": "a calculated one from the Materials Project"}, "ground_state": {"method": "r²SCAN", "program": "dft", "energy_above_hull_meV_per_atom": 0, "magnetic_order": "none"}, "notes_on_the_results": {"notes": ["The same calculation in plain r²SCAN gives 179.30 eV. Part of that difference is the core's own, and alike in all of the element's crystals."]}, "run_times": {"this_property": ["HSE06 single point (28 atoms, 4×4×4 k-mesh): 2.3 min on 16 vCPUs (AMD EPYC).", "HSE06 ΔSCF core-level binding energy from a ground state and a spin-polarised core-hole run (28 atoms, 4×4×4 k-mesh): 12 min on 32 vCPUs (AMD EPYC).", "r²SCAN single point (28 atoms, 4×4×4 k-mesh): 12 s on 4 vCPUs (AMD EPYC).", "r²SCAN ΔSCF core-level binding energy from a ground state and a spin-polarised core-hole run (28 atoms, 4×4×4 k-mesh): 46 s on 16 vCPUs (AMD EPYC).", "Together these used 7.3 vCPU-hours."]}}